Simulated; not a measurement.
{"formula": "Sc4AuZnC2", "space_group": "P-6m2", "property": "electric field gradients and quadrupole couplings", "method": {"name": "r²SCAN", "program": "dft", "known_error": "These runs use the DFT code's usual PAW data, as the ground state did."}, "notes": ["The gradients are for atoms at rest. Vzz is the tensor's principal value of largest size. A coupling is the size of eQVzz/h, for the isotope's tabulated quadrupole moment Q (Stone, IAEA, INDC(NDS)-0833, 2021). A site's number counts its element's sites in the structure's order.", "Spin–orbit coupling is left out, which can move the gradients at and beside Au. In our tests it moved some heavy elements' by next to nothing, and Bi's in Bi₂Se₃ by over half.", "The gradients are those of the magnetic state, whose order, uneven filling of the orbitals or slight distortion can give a site a gradient or an asymmetry that the structure's symmetry forbids. Where it makes a site's atoms differ, the largest is given. An NQR line leaves out the hyperfine field of that order, which would split it.", "The remaining notes are on the crystal's structure and ground state.", "r²SCAN can give a metal moments that are too large, or that the real one lacks, and can choose the wrong order."], "caution": "Some of these results are doubtful; see the notes after them.", "structure": {"cell": {"a": 3.358, "c": 13.878}, "sites": [["Sc", "2g", 0, 0, 0.3334], ["Sc", "2h", "1/3", "2/3", 0.1575], ["Au", "1a", 0, 0, 0], ["Zn", "1d", "1/3", "2/3", 0.5], ["C", "2i", "2/3", "1/3", 0.2459]], "relaxed_in": "r²SCAN", "starting_structure": "a calculated one from the Open Quantum Materials Database"}, "values": {"sites": {"Sc1": {"Vzz_1e21_V_per_m2": 1.6, "asymmetry": 0.0, "isotope": "45Sc", "quadrupole_coupling_size_MHz": 8.5, "highest_NQR_line_MHz": 1.82}, "Sc2": {"Vzz_1e21_V_per_m2": 1.47, "asymmetry": 0.0, "isotope": "45Sc", "quadrupole_coupling_size_MHz": 7.83, "highest_NQR_line_MHz": 1.68}, "Au": {"Vzz_1e21_V_per_m2": -5.01, "asymmetry": 0.0, "Vzz_axis": "along c", "isotope": "197Au", "quadrupole_coupling_size_MHz": 66.3, "highest_NQR_line_MHz": 33.1}, "Zn": {"Vzz_1e21_V_per_m2": -4.78, "asymmetry": 0.0, "isotope": "67Zn", "quadrupole_coupling_size_MHz": 14.1, "highest_NQR_line_MHz": 4.23}, "C": {"Vzz_1e21_V_per_m2": 0.63, "asymmetry": 0.0}}}, "ground_state": {"method": "r²SCAN", "program": "dft", "energy_above_hull_meV_per_atom": 92, "magnetic_order": "ferromagnetic"}, "notes_on_the_results": {"notes": ["By Löwdin's projections in the DFT code, Au's d orbitals hold 9.69 electrons, and dxy + dx²−y² − (dxz + dyz)/2 − dz² is +0.05, with z along the axis of Vzz. These counts move charge from anions to cations, so they compare only between sites with like neighbours, and to about 0.03 electron. A positive imbalance makes Vzz more positive, but uneven p orbitals, which aren't counted, often outweigh it.", "The gradient at Au is less sure than the known error says. Those of linear gold(I) were 11 to 38% too small, and those of square-planar gold(III) up to 1.9 mm/s off, most of all where the measured one is near zero.", "At Sc1, Sc2, Zn and C, a coarser mesh of k-points may change the gradient by up to a quarter, or by 0.04 × 10²¹ V/m² where it is small."]}, "run_times": {"this_property": ["r²SCAN single point with electric field gradients (8 atoms, 3,456 k-points, spin-polarised): 6.7 min on 4 vCPUs (Intel Xeon).", "r²SCAN single point with electric field gradients on a coarser k-mesh as a check (8 atoms, 1,805 k-points, spin-polarised): 2.1 min on 4 vCPUs (Intel Xeon).", "r²SCAN single point, 2 runs (8 atoms, 900 k-points, spin-polarised): 2.1 to 4.3 min each on 4 vCPUs.", "Together these used 61 vCPU-minutes."]}}